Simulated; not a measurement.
{"property": "core-level binding energies and their shifts (XPS)", "surface": "bare C54-TiSi₂(001)", "species": "SiH3 (silyl radical), adsorbed whole. 2 of its H are each bonded to 1 Ti of the surface; its Si is bonded to 2 Si and 2 Ti of the surface.", "structure_from": "r²SCAN+rVV10 in our DFT code relaxed it, after a search with a learned potential. It's the lowest structure found in which the adsorbate stays whole, and its reactions, which may lead lower, weren't searched for. In that functional it lies at -2.95 eV from the clean slab and the free adsorbate.", "series": ["Core levels after adsorption of SiHx on bare C54-TiSi₂(001), changing the number of H", "Core levels after adsorption of SiH3 on bare silicides and aluminides, changing the compound"], "slab": "The slab was cut from the bulk crystal, with 4 atomic layers. The lowest 2 are held at the bulk's places. Here its cell has 32 Ti, 65 Si and 3 H in all, on 1.57 nm², which makes 0.64 of the added species per nm². This four-layer slab takes a slight (2×1) distortion, which is calculated and not a measured one. The clean face is metastable, as a rearranged form of a slab of 96 atoms lies about 1.1 eV lower in r²SCAN+rVV10.", "definition": "A binding energy is the energy that takes one electron out of that atom's core shell, with the other electrons relaxed and the nuclei held, as in the main line of an X-ray photoelectron spectrum (XPS). It counts from the Fermi level. For a shift from a gas, the clean face's work function is added. A shift is this line less the other, so that a positive one is a higher binding energy. Its initial-state part is the change in the depth of the shell's Kohn–Sham level without a hole, and its final-state part is the rest, which is negative where the hole is better screened. Satellites, multiplets and vibrations are left out.", "method": "Plane-wave PAW DFT in VASP 6.6.1, in r²SCAN, RPBE and PBEsol, all on that one structure, with a cutoff of 450 eV, real-space projectors, Gaussian smearing of 0.15 eV, a Γ-centred 3×3 mesh, and the Coulomb kernel cut off across the vacuum. The PAW files are Ti_sv, Si_GW and H. Each energy is the difference of two self-consistent total energies, with and without the hole (ΔSCF). The hole is spherical and has no spin, and the rest of the core is frozen. The runs have no spin. The electron goes to the Fermi level. Our own classical correction, for a charge and its mirror image with the calculated dipole, takes out the repulsion of the hole's periodic images. Charges are Bader's, from critic2, and count the hole's own. They're only a rough guide to a shift, since a hole makes its atom's basin swell, and the border between two atoms of one element moves easily. So a species' gain of Bader electrons overstates what the hole draws from the slab, most of all where its atom is bonded to the surface. A bond here is a distance within about 0.4 Å of the sum of two covalent radii. For H that is 0.3 Å, but one of the species' that bridges to the surface stays bonded until it's about a fifth further off than in the free molecule.", "scale": "The calculation gives only differences, so each functional is made to match one measured line of each element, which no shift depends on: Si 2p3/2 at 107.1 eV in SiH4 gas (our estimate from the 107.3 eV that Ozaki et al., 2016 give for Si 2p, which we take for the doublet's centre); Ti 2p3/2 at 453.8 eV from the Fermi level in titanium (as given by the X-Ray Data Booklet).", "known_errors": "Our lab check was on faces of metals, clean and with atoms or small molecules. r²SCAN missed 19 measured shifts of the substrate's own top atoms by 0.07 eV on average, or 20% of their mean size (RPBE by 0.06 eV and PBEsol by 0.06 eV), and by 0.1 at most, and had the right sign in 15 of the 15 of 0.2 eV or more. It missed 34 binding energies by 0.20 eV on average, or 0.05% (RPBE by 0.26 eV and PBEsol by 0.27 eV), and by 0.7 at most. In a change of those from one species or surface to another it missed by 0.29 eV, or 23% of the changes' mean size. That met our own marks. It had no case like this one, with such a species on this sort of substrate, so these values' errors may be larger. The scale of Ti is set in a metallic crystal, and carries over to other materials less well. On such scales r²SCAN's binding energies of gases were off from measurements by -0.1 to +0.1 eV for Sn, -1.2 to -0.3 eV for Ti, -1.1 to -0.3 eV for Cr, +0.3 to +0.4 eV for Fe and +0.2 to +0.9 eV for Co (at most 0.3%), and no other element was tested. A distance between such a line and another element's has that error too, and shifts between like compounds should be surer. On the molecules by which we chose the PAW files, r²SCAN's shifts differed on average from those of all-electron PySCF, whose whole core relaxes, by 0.18 eV for Si (7%; 6 molecules; 0.11 eV in the final-state part alone) and 0.09 eV for Ti (3%; 3 molecules; 0.10 eV in the final-state part alone). In tests on Al, Cu or Ru, a line moved by 0.02 eV on average and 0.07 at most with the holes twice as far apart, at the same coverage (6 holes, in PBEsol); by 0.01 eV on average and 0.02 at most with a finer k-mesh (6 holes, in PBEsol); by 0.04 eV on average and 0.14 at most with a cutoff of 600 eV and exact projectors (6 holes, in r²SCAN). At the top of a tall species the holes' distance moved one by 0.11 eV. No thicker slab of a metal was tested. No shift of a surface species from a free molecule was checked against measurements, and such a one also has the error of the face's vacuum level. The lines are for this coverage, and include the field of the species in the other cells. In three PBEsol tests outside metals, a quarter of the coverage moved a line by 0.14 to 0.37 eV, or 14 to 27% of the species' change to the vacuum level. A line also depends on its structure: bonds 0.02 Å shorter moved one molecule's Hf 4f by 0.22 eV.", "substrate": {"about": "Its own lines are of a hole in a supercell of 108 atoms of the bulk crystal, at the slab's calculated lattice. The scales' crystals have lattices of their own, so even a pure metal's line can differ a little from the one that sets its scale.", "binding_energy_eV": {"Ti 2p3/2": {"r²SCAN": 453.35, "RPBE": 453.39, "PBEsol": 453.36}, "Si 2p3/2": {"r²SCAN": 98.97, "RPBE": 99.08, "PBEsol": 99.16}}, "clean_face's_work_function_eV": {"r²SCAN": 3.76, "RPBE": 3.66, "PBEsol": 3.84}, "work_function_with_the_species_in_r²SCAN_eV": 3.94}, "lines": [{"line": "Si 2p3/2", "atom": "Si1", "which_is": "Si in SiH3, bonded to 3 H, and to 2 Si and 2 Ti of the surface", "atoms_like_it_with_itself": 1, "bond_lengths_ang": {"H": [1.48, 1.73, 1.73], "surface Si": [2.33, 2.33], "surface Ti": [2.89, 2.89]}, "height_over_the_clean_face's_outermost_heavy_atom_ang": 1.6, "binding_energy_eV": {"r²SCAN": 100.02, "RPBE": 100.04, "PBEsol": 100.08}, "shifts": [{"from": "the substrate's own line", "eV": {"r²SCAN": 1.04, "RPBE": 0.96, "PBEsol": 0.92}, "initial-state_part_in_r²SCAN_eV": 0.62, "final-state_part_in_r²SCAN_eV": 0.42}, {"from": "free SiH4's Si bonded to 4 H", "eV": {"r²SCAN": -3.32, "RPBE": -3.4, "PBEsol": -3.18}, "initial-state_part_in_r²SCAN_eV": 0.37, "final-state_part_in_r²SCAN_eV": -3.69}], "in_r²SCAN": {"bader_charge_without_and_with_the_hole_e": [1.32, -0.11], "species'_gain_of_bader_electrons_with_the_hole": 1.7, "correction_for_the_hole's_images_already_included_eV": 0.0}}, {"line": "Ti 2p3/2", "atom": "Ti2", "which_is": "surface Ti bonded to H and 8 Si, and to Si of the species", "atoms_like_it_with_itself": 2, "bond_lengths_ang": {"H": [1.85], "Si": "2.55 to 2.97", "species Si": [2.89]}, "height_over_the_clean_face's_outermost_heavy_atom_ang": 0.0, "binding_energy_eV": {"r²SCAN": 453.91, "RPBE": 453.91, "PBEsol": 453.86}, "shifts": [{"from": "the substrate's own line", "eV": {"r²SCAN": 0.56, "RPBE": 0.51, "PBEsol": 0.5}, "initial-state_part_in_r²SCAN_eV": 0.89, "final-state_part_in_r²SCAN_eV": -0.33}], "in_r²SCAN": {"bader_charge_without_and_with_the_hole_e": [1.3, 0.89], "correction_for_the_hole's_images_already_included_eV": 0.0}}, {"line": "Si 2p3/2", "atom": "Si3", "which_is": "surface Si bonded to 2 Si and 4 Ti, and to Si of the species", "atoms_like_it_with_itself": 2, "bond_lengths_ang": {"Si": [2.53, 2.56], "Ti": [2.54, 2.59, 2.93, 2.97], "species Si": [2.33]}, "height_over_the_clean_face's_outermost_heavy_atom_ang": 0.1, "binding_energy_eV": {"r²SCAN": 99.18, "RPBE": 99.27, "PBEsol": 99.37}, "shifts": [{"from": "the substrate's own line", "eV": {"r²SCAN": 0.21, "RPBE": 0.19, "PBEsol": 0.21}, "initial-state_part_in_r²SCAN_eV": 0.26, "final-state_part_in_r²SCAN_eV": -0.05}], "in_r²SCAN": {"bader_charge_without_and_with_the_hole_e": [-0.47, -1.26], "correction_for_the_hole's_images_already_included_eV": 0.0}}], "agreement_of_the_functionals": {"shifts_whose_sign_they_agree_on": 4, "shifts_whose_sign_they_disagree_on": 0, "their_mean_span": "0.11 eV, or 8% of the shifts' mean size"}, "clean_face's_top_atoms'_binding_energies_in_r²SCAN_eV": ["Si bonded to 2 Si and 4 Ti, 0.1 Å deep: 99.04", "Ti bonded to 8 Si, 0.1 Å deep: 453.74", "Ti bonded to 10 Si, 2.2 Å deep: 453.35", "Ti bonded to 10 Si, 2.1 Å deep: 453.68", "Si bonded to 2 Si and 5 Ti, 2.2 Å deep: 99.11"], "structure": {"about": "In Å, with z along the outward normal. The atoms with lines are numbered, and the rest of the species and the slab's nearest atoms follow.", "cell_ang": [[12.547, 0.0, 0.0], [-1.763, 12.492, 0.0], [0.0, 0.0, 20.0]], "atoms": ["Si1 0.00 0.00 0.00", "Ti2 0.50 2.33 -1.63", "Si3 1.68 -0.39 -1.56", "H 0.00 0.00 1.48", "H 0.52 1.64 0.09", "H -0.52 -1.64 0.09", "Ti -0.51 -2.33 -1.63", "Si -1.68 0.39 -1.56", "Si 2.42 -2.81 -1.67", "Ti 1.78 -1.56 -3.81", "Si 0.94 0.99 -3.74", "Si 3.23 1.65 -1.69", "Si -0.33 4.77 -1.71", "Ti 4.25 -0.77 -1.72", "Si -0.01 3.62 -3.82", "Si 2.19 4.65 -1.72", "Si -2.42 2.80 -1.67", "Si 3.57 0.52 -3.83", "Ti 2.69 3.13 -3.76", "Si -3.23 -1.65 -1.69", "Ti -1.78 1.56 -3.81", "Si -0.94 -0.99 -3.74"]}, "run_times": ["the ground state of a slab in VASP, in PBEsol and then RPBE and then r²SCAN (100 atoms): 2,395 s on 16 vCPUs (AMD EPYC).", "a core hole of a slab in VASP, in PBEsol and then RPBE and then r²SCAN, 3 runs (100 atoms): 2,697 to 3,296 s each on 16 vCPUs (AMD EPYC, Intel Xeon)."]}